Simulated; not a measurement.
{"formula": "HgSnPo", "space_group": "P4/nmm", "property": "optical response and colour of a metal", "method": {"name": "r²SCAN+rVV10", "program": "dft", "known_error": "In our tests on 21 metals, its reflectance near 633 nm missed the measured one by 4 percentage points in the median, but by 19 to 28 in copper, TiN and AuAl₂, and in an earlier test by 38 in VN."}, "notes": ["The spectrum is that of independent particles, without local fields or spin–orbit coupling. The free electrons' damping isn't calculated, but taken as 0.1 eV. The transitions between bands are smeared by 0.1 eV, and their lifetimes, which would smooth peaks and dips, are left out.", "A reflectance is a flat surface's at normal incidence, and the colour is that of its mirror reflection in daylight. They and ε are means over polarisations. The film is free-standing and has that mean ε, and the sunlight is AM1.5G. The sphere is far smaller than the wavelength, and a value for a range is a mean over photon energy.", "Local fields would change ε most for light polarised perpendicular to its layers.", "The lowest plasmon is taken as the first energy at which ε₁ rises through zero with an ε₂ under 2, or under 5 if that zero is sharp. The strongest peak of energy loss can lie far higher. Over 8 eV ε₁ often grazes zero, so the plasmon can be many eV wide, and another zero could have counted. Its energy hasn't been tested against measurement.", "The remaining notes are on the crystal's structure and ground state.", "Nearly all the compounds of Po from which the hull is built are copies of like elements' compounds, so a missing competing phase is likelier than usual."], "values": {"unscreened_plasma_energy_of_free_electrons_eV": 1.9, "least_unscreened_plasma_energy_over_polarisations_eV": 1.83, "polarisation_of_plasmon_and_onset": "none, as they are those of the mean ε", "lowest_plasmon_eV": 12.92, "interband_onset_eV": null, "reflectance_percent": {"450 nm": 65, "550 nm": 66, "633 nm": 67, "650 nm": 67}, "permittivity_at_633_nm": {"ε1": -6.1, "ε2": 32}, "interband_ε2": {"0.5 eV": 7.3, "0.75 eV": 23, "1 eV": 55, "1.25 eV": 84, "1.5 eV": 44, "2 eV": 31, "3 eV": 18, "5 eV": 5.1}, "plasmonic_quality_−ε1/ε2_at_633_nm": 0.19, "colour_CIELAB": {"L*": 85, "a*": 1, "b*": 1, "C*": 1}, "sunlight_absorbed_by_an_opaque_piece_percent": 35, "daylight_through_a_10_nm_film_percent": 16, "width_of_hyperbolic_range_eV": 0.0, "absorption_of_a_small_sphere_in_water_um2_per_um3": {"400 to 700 nm": 9.9, "700 to 1350 nm": 1.8}, "mean_interband_ε2_from_800_to_2500_nm": 46}, "structure": {"origin_choice": 2, "cell": {"a": 4.586, "c": 8.896}, "sites": [["Hg", "2a", 0.75, 0.25, 0], ["Sn", "2c", 0.25, 0.25, 0.3232], ["Po", "2c", 0.25, 0.25, 0.6632]], "relaxed_in": "r²SCAN+rVV10", "starting_structure": "a guess, made by putting other elements into another crystal's structure, with its cell estimated from like compounds, by learned potentials and a fit to DFT's volumes"}, "ground_state": {"method": "r²SCAN+rVV10", "program": "dft", "energy_above_hull_meV_per_atom": 40, "magnetic_order": "none"}, "notes_on_the_results": {"notes": ["The free electrons' plasma energy is 1.90 eV (1.8 across c and 2.0 along c). The mean ε₁ first rises through zero at 0.25 eV, but with an ε₂ of 25 that is too damped to count as a plasmon. The lowest zero that is sharp, or has little loss, is the plasmon at 12.92 eV.", "Up to 8 eV, the mean ε₂ of the transitions between bands has a local peak of 85 at 1.2 eV. It is already over 1 at 0.3 eV, the lowest energy that is looked at, so no onset is given. A clear window, in which it stays under 1 just above the plasmon, is looked for only where the plasmon lies under 5 eV.", "At 633 nm, by axis, ε is −17 + 30i across c and 16 + 35i along c. Depending on the polarisation, it reflects 71% across c and 58% along c, a contrast of 13 points.", "The absorption of a small sphere of it in water has no strong, clear peak between 0.5 and 5 eV, but rises to 117 μm² per μm³ by 5 eV. The sphere's plasmon needs ε₁ near −3.5 and a small ε₂.", "From 1.27 eV to 2.89 eV, ε₁ is negative for one polarisation and positive for another, and that is the widest of several such stretches. But to count as hyperbolic it has to be larger in size than ε₂ in both, and no such range is 0.05 eV wide. Within that stretch it comes nearest at 1.80 eV, where ε is −20 + 35i across c and 30 + 30i along c.", "The remaining notes are on the crystal's structure and ground state.", "The crystal's relaxation began in space group C2/m with 6 atoms in the primitive cell, and ended within 0.03 Å of the higher symmetry of space group P4/nmm.", "Spin–orbit coupling takes the ground state's density of states at the Fermi level from 0.10 to 0.13 per eV per atom."]}, "run_times": {"this_property": ["r²SCAN+rVV10 single point with independent-particle optics (6 atoms, 384 k-points, 51 empty bands, k·p interpolation between the k-points): 7.7 min on 16 vCPUs (Intel Xeon)."]}}